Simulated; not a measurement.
{"material": "Tl on 6H-SiC(000-1)", "family": "contacts to silicon carbide", "design": {"semiconductor": "6H-SiC", "face": "(000-1)", "contact": "Tl"}, "name": "Tl on 6H-SiC(000-1)", "semiconductor": "6H-SiC", "semiconductor_face": "(000-1)", "contact": "Tl", "contact_structure": "hcp", "contact_space_group": "P6_3/mmc", "spin": "none, so any magnetic order is left out", "terminating_element": null, "segregated_element": null, "method": "Periodic cells of alternating semiconductor and contact, each with two interfaces and its own orientation of the contact, which takes the strain. The learned potential PET-MAD chose each cell's endings and arrangement. Our DFT code then relaxed all but the semiconductor's middle in r²SCAN (PAW, 480 eV). A barrier joins r²SCAN's Fermi level to the bulk's HSE06 band edges through the electrostatic potential in that middle, with spin–orbit coupling in the valence edge. It is the named face's, and the interface energy is the mean of that face's and the opposite one's. The interface energy is against the bulk semiconductor and the strained contact, whose strain energy is the learned potential's, at the chemical potentials given, which are in the middle of any range that is left free, and against the pure element for any added atoms. That with no reservoir has each cell at the potentials that favour it least, of those that the two crystals allow. A relaxation has settled once its forces are under 0.12 eV/Å and the next step promises under 0.03 eV, or once they are under 0.35 eV/Å and two steps have gained under 0.03 eV.", "check_against_measurements": {"summary": "This method failed its comparison with measurements on such contacts. Against 8 published barriers of cleanly laid or reacted contacts on bare 6H-SiC, it was 0.39 eV off (root mean square), and 0.18 eV too high on average. Seven more, on oxygen-covered 3C-SiC, were 0.71 eV too low. Over all 15, the difference between two contacts was 0.51 eV off, which is worse than the 0.41 eV of predicting none, and had the right sign in only 12 of 23 pairs that differ by 0.2 eV or more. Most compounds, and interface energies, are unchecked. The calculated gaps are 0.11 to 0.14 eV under the measured ones in Hara's thesis (Kyoto University). So these values are this method's, and aren't known to be a real contact's.", "properties": {}}, "notes": ["with one cell, the barrier is that of the arrangement found, and another search could give a different one", "on this polar face the barrier is rough, as the potential's slope in the semiconductor's middle is followed in a straight line to the face", "every interface is clean and at 0 K; the search lets the outer 3 to 4 Å of each crystal mix, which for a reactive metal can take up most or all of the contact, as that may be only 11 Å thick", "the search is short and can miss the lowest arrangement, and the barriers have no image lowering or band bending", "the k-mesh is shifted to leave out the zone's centre, so states at a band's very edge aren't sampled; a negative barrier means that the Fermi level lies in the band, and its size is rough", "VASP supplied the band edges' small steps from the k-mesh to the true extrema, and the spin–orbit shift", "the search could add or remove outer atoms, so the element that meets the contact needn't be the one that usually ends this face"], "electron_barrier_eV": 1.9, "hole_barrier_eV": 1.01, "hse06_band_gap_eV": 2.91, "interface_energy_J_per_m2": 2.27, "interface_energy_with_no_reservoir_J_per_m2": 2.53, "values_are": "means over the cells", "cells_without_a_result": 0, "barrier_standard_error_eV": 0.27, "barrier_standard_error_is": "from the 0.27 eV by which such a contact's cells usually scatter", "chemical_potentials_against_the_elements_eV": {"Si": -0.36, "C": -0.36, "Tl": 0.0}, "cells": [{"contact_face": "(0001)", "contact_strains_percent": [0.5, 0.5], "area_angstrom2": 32.8, "formula": "C32Si35Tl17", "electron_barrier_eV": 1.9, "hole_barrier_eV": 1.01, "interface_energy_J_per_m2": 2.27, "rough_electron_barrier_at_the_opposite_face_eV": 0.97, "k_mesh": [6, 6, 1], "largest_force_eV_per_angstrom": 0.065, "relaxation_settled": true, "thickest_mixed_layer_angstrom": 0.0, "contact_atoms": 17, "contact_atoms_over_3.6_angstrom_from_the_semiconductors": 12, "structure_from_the_learned_potential": {"lattice_angstrom": [[6.153, 0.0, 0.0], [3.077, 5.329, 0.0], [-1.505, -1.836, 37.898]], "species": ["Tl", "Tl", "Tl", "Tl", "Tl", "Tl", "Si", "Si", "Si", "Si", "C", "C", "C", "C", "Si", "Si", "Si", "Si", "C", "C", "C", "C", "Si", "Si", "Si", "Si", "C", "C", "C", "C", "Si", "Si", "Si", "Si", "C", "C", "C", "C", "Si", "Si", "Si", "Si", "C", "C", "C", "C", "Si", "Si", "Si", "Si", "C", "C", "C", "C", "Si", "Si", "Si", "Si", "C", "C", "C", "C", "Si", "Si", "Si", "Si", "C", "C", "C", "C", "Si", "Si", "Si", "Tl", "Tl", "Tl", "Tl", "Tl", "Tl", "Tl", "Tl", "Tl", "Tl", "Tl"], "cartesian_positions_angstrom": [[1.184, 2.237, -15.949], [4.242, 0.354, -15.806], [4.29, 3.954, -15.808], [5.701, 1.52, -13.14], [2.57, 3.27, -12.98], [5.704, 5.106, -12.964], [7.698, 4.433, -10.411], [3.072, 1.785, -10.411], [4.624, 4.45, -10.39], [6.142, 1.773, -10.386], [4.604, 0.884, -9.771], [1.534, 0.9, -9.76], [6.159, 3.549, -9.763], [3.087, 3.561, -9.755], [4.611, 0.888, -7.873], [1.539, 0.892, -7.867], [6.155, 3.554, -7.868], [3.079, 3.556, -7.864], [4.616, 2.664, -7.256], [6.152, 5.329, -7.256], [6.153, 0.004, -7.255], [1.541, 2.668, -7.253], [0.0, 0.002, -5.351], [1.54, 2.666, -5.35], [6.154, 5.329, -5.351], [4.617, 2.664, -5.351], [4.615, 0.888, -4.724], [6.154, 3.552, -4.724], [1.539, 0.889, -4.724], [3.078, 3.554, -4.724], [4.615, 0.888, -2.831], [6.153, 3.553, -2.831], [1.538, 0.888, -2.831], [3.077, 3.553, -2.831], [3.077, 1.776, -2.204], [4.615, 4.441, -2.204], [6.153, 1.776, -2.204], [7.692, 4.441, -2.204], [3.077, 1.776, -0.317], [4.615, 4.441, -0.317], [6.153, 1.776, -0.317], [7.692, 4.441, -0.317], [0.0, 0.0, 0.307], [1.538, 2.664, 0.307], [6.153, 5.329, 0.307], [4.615, 2.664, 0.307], [0.0, 0.0, 2.2], [1.538, 2.664, 2.2], [6.153, 5.329, 2.2], [4.615, 2.664, 2.2], [3.077, 1.776, 2.831], [4.615, 4.441, 2.831], [6.153, 1.776, 2.831], [7.692, 4.441, 2.831], [3.078, 1.774, 4.724], [4.615, 4.439, 4.716], [6.152, 1.774, 4.724], [7.692, 4.44, 4.724], [4.615, 0.886, 5.375], [6.149, 3.553, 5.338], [1.538, 0.881, 5.339], [3.08, 3.553, 5.339], [6.173, 3.537, 7.234], [1.537, 0.908, 7.236], [3.054, 3.537, 7.236], [4.615, 0.885, 7.289], [1.537, 2.66, 7.8], [6.144, 5.321, 7.863], [4.614, 2.672, 7.861], [0.008, -0.008, 7.862], [5.821, 5.128, 9.716], [4.614, 3.053, 9.71], [3.411, 5.127, 9.715], [7.677, 2.66, 10.276], [4.63, 0.916, 11.401], [1.782, 0.179, 13.139], [8.06, 3.625, 13.399], [5.001, 2.254, 14.116], [3.746, 0.069, 16.247], [7.149, 1.953, 16.472], [3.724, 3.972, 16.537], [7.887, 3.754, 19.279], [1.836, 0.195, 19.305], [4.829, 1.921, 18.948]]}, "structure_relaxed_in_r2scan": {"lattice_angstrom": [[6.153, 0.0, 0.0], [3.077, 5.329, 0.0], [-1.416, -1.81, 37.812]], "species": ["Tl", "Tl", "Tl", "Tl", "Tl", "Tl", "Si", "Si", "Si", "Si", "C", "C", "C", "C", "Si", "Si", "Si", "Si", "C", "C", "C", "C", "Si", "Si", "Si", "Si", "C", "C", "C", "C", "Si", "Si", "Si", "Si", "C", "C", "C", "C", "Si", "Si", "Si", "Si", "C", "C", "C", "C", "Si", "Si", "Si", "Si", "C", "C", "C", "C", "Si", "Si", "Si", "Si", "C", "C", "C", "C", "Si", "Si", "Si", "Si", "C", "C", "C", "C", "Si", "Si", "Si", "Tl", "Tl", "Tl", "Tl", "Tl", "Tl", "Tl", "Tl", "Tl", "Tl", "Tl"], "cartesian_positions_angstrom": [[1.198, 2.216, -15.808], [4.239, 0.331, -15.694], [4.32, 3.969, -15.703], [5.728, 1.595, -13.12], [2.651, 3.389, -12.952], [5.742, 5.231, -12.91], [7.696, 4.418, -10.423], [3.065, 1.772, -10.423], [4.624, 4.444, -10.394], [6.143, 1.764, -10.399], [4.603, 0.872, -9.787], [1.529, 0.888, -9.766], [6.154, 3.539, -9.777], [3.086, 3.547, -9.763], [4.607, 0.879, -7.883], [1.532, 0.886, -7.872], [6.152, 3.544, -7.876], [3.08, 3.55, -7.87], [4.615, 2.655, -7.254], [6.147, 5.322, -7.256], [6.148, -0.002, -7.252], [1.539, 2.662, -7.254], [-0.002, -0.002, -5.354], [1.538, 2.663, -5.354], [6.151, 5.326, -5.354], [4.615, 2.66, -5.354], [4.613, 0.886, -4.724], [6.153, 3.55, -4.725], [1.537, 0.887, -4.726], [3.077, 3.551, -4.725], [4.615, 0.888, -2.831], [6.153, 3.553, -2.831], [1.538, 0.888, -2.831], [3.077, 3.553, -2.831], [3.077, 1.776, -2.204], [4.615, 4.441, -2.204], [6.153, 1.776, -2.204], [7.692, 4.441, -2.204], [3.077, 1.776, -0.317], [4.615, 4.441, -0.317], [6.153, 1.776, -0.317], [7.692, 4.441, -0.317], [0.0, 0.0, 0.307], [1.538, 2.664, 0.307], [6.153, 5.329, 0.307], [4.615, 2.664, 0.307], [0.0, 0.0, 2.2], [1.538, 2.664, 2.2], [6.153, 5.329, 2.2], [4.615, 2.664, 2.2], [3.077, 1.776, 2.831], [4.615, 4.441, 2.831], [6.153, 1.776, 2.831], [7.692, 4.441, 2.831], [3.082, 1.774, 4.726], [4.618, 4.44, 4.717], [6.155, 1.775, 4.726], [7.694, 4.443, 4.726], [4.619, 0.888, 5.376], [6.152, 3.554, 5.335], [1.542, 0.884, 5.333], [3.083, 3.554, 5.334], [6.178, 3.539, 7.228], [1.545, 0.908, 7.225], [3.063, 3.539, 7.226], [4.623, 0.887, 7.291], [1.543, 2.661, 7.806], [6.148, 5.321, 7.858], [4.621, 2.677, 7.86], [0.022, -0.01, 7.856], [5.843, 5.136, 9.718], [4.622, 3.039, 9.719], [3.411, 5.138, 9.715], [7.708, 2.662, 10.258], [4.644, 0.902, 11.405], [1.698, 0.182, 13.145], [7.934, 3.646, 13.404], [4.847, 2.224, 14.114], [3.759, 0.027, 16.258], [7.155, 1.908, 16.356], [3.765, 3.926, 16.604], [7.836, 3.781, 19.296], [1.803, 0.293, 19.359], [4.844, 1.912, 18.994]]}}], "notes_on_the_results": {"notes": ["the search could add or remove atoms at the chemical potentials given, as if from a reservoir, and the interface energy includes what that gained; had the two crystals been their only source, with pure elements left over, the same cells would give 2.53 J/m², or less if those elements reacted in turn"]}, "run_times": ["structure search with the learned potential PET-MAD (84 atoms): 644 s on 16 vCPUs (AMD EPYC).", "r²SCAN relaxation in our DFT code (84 atoms): 59 s on 16 vCPUs (AMD EPYC).", "r²SCAN single point in our DFT code (84 atoms): 102 s on 16 vCPUs (AMD EPYC)."]}